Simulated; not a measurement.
{"formula": "Sr2PdBr", "space_group": "P2_1/m", "property": "relaxed structure and formation energy", "method": {"name": "r²SCAN+rVV10", "program": "dft"}, "notes": ["A learned potential took the relaxation's first steps, and DFT finished it. No distortion of lower symmetry was looked for, except any that an order of spins or orbitals brings, so the crystal may be unstable against one.", "The hull is built from a list of measured and predicted phases of these elements, in the same method. Most of those were relaxed by a learned potential and then loosely by DFT, which in a few left the potential's cell as it was.", "In our tests the cohesive energies of 22 transition metals missed by 0.4 eV per atom on average, and a compound carries its elements' errors in proportion.", "The states at the Fermi level are averaged over about 0.1 eV.", "A label such as Sr1 counts that element's sites, in the structure's order.", "Our list of phases has no other structure of this formula, so none was compared."], "structure": {"cell": {"a": 6.247, "b": 4.433, "c": 8.903, "beta": 100.54}, "sites": [["Sr", "2e", 0.1798, 0.25, 0.1444], ["Sr", "2e", 0.298, 0.25, 0.7143], ["Pd", "2e", 0.6432, 0.25, 0.0437], ["Br", "2e", 0.7656, 0.25, 0.5681]], "relaxed_in": "r²SCAN+rVV10", "before_relaxation": {"source": "a guess, made by putting other elements into another crystal's structure, and relaxing or resizing it with learned potentials", "space_group": "P2_1/m", "cell": {"a": 6.287, "b": 4.425, "c": 8.936, "beta": 100.55}, "sites": [["Sr", "2e", 0.1833, 0.25, 0.1412], ["Sr", "2e", 0.2948, 0.25, 0.7103], ["Pd", "2e", 0.6414, 0.25, 0.0467], ["Br", "2e", 0.7658, 0.25, 0.575]]}}, "values": {"formation_energy_eV_per_atom": -1.211, "energy_above_hull_meV_per_atom": 18, "cohesive_energy_eV_per_atom": 3.67, "band_gap_eV": 0.0, "states_at_fermi_level_per_eV_per_atom": 0.39, "unenhanced_sommerfeld_coefficient_mJ_per_K2_per_mol_of_atoms": 0.92, "density_g_per_cm3": 4.95, "volume_Å3_per_atom": 30.3, "magnetic_order": "none", "dimensions_of_bonding": 3, "is_polar": false, "nearest_neighbours_Å": {"Pd–Pd": 2.87, "Sr–Pd": 3.07, "Sr–Br": 3.32}, "neighbours": {"Sr1": "4 Pd (2 at 3.10, 1 at 3.18 and 1 at 3.31 Å), 2 Br at 3.36 Å and 2 Sr at 3.80 Å", "Sr2": "3 Pd (2 at 3.07 and 1 at 3.31 Å) and 4 Br (2 at 3.32, 1 at 3.34 and 1 at 3.41 Å)", "Pd": "2 Pd at 2.87 Å and 7 Sr at 3.07 to 3.31 Å", "Br": "6 Sr at 3.32 to 3.41 Å"}, "lowest_mixture_of_other_formulas": [{"formula": "Sr3Pd2", "space_group": "R-3", "share_of_atoms": 0.625, "formation_energy_eV_per_atom": -0.512, "structure_is_by_analogy": true}, {"formula": "SrBr2", "space_group": "P4/n", "share_of_atoms": 0.375, "formation_energy_eV_per_atom": -2.424, "structure_is_from": "the Materials Project"}], "energy_above_that_mixture_meV_per_atom": 18}, "notes_on_the_results": {"notes": ["Through its 2 Br, Sr1 shares an edge with 1 Sr, and corners with 8 Sr (Sr–Br–Sr 72 to 179°). Through its 4 Br, Sr2 shares edges with 5 Sr, and corners with 10 Sr (Sr–Br–Sr 72 to 179°). That count leaves out Pd.", "The formation energy is relative to fcc Sr (ferromagnetic in r²SCAN+rVV10, unlike the real metal; the moments lower that metal by about 8 meV per Sr atom), fcc Pd (ferromagnetic in r²SCAN+rVV10, unlike the real metal; the moments lower that metal by about 10 meV per Pd atom) and solid Br₂.", "The relaxed crystal is itself among the listed phases, one built by analogy with a form of Sr₂GaBr.", "No moments survive from a start with parallel spins."], "on_the_method": {"known_error": "On compounds with a large volume per atom in our tests, it missed measured formation enthalpies by 0.06 eV per atom and volumes by 1.7% on average. Its competing phases and elements may have used any of our builds. Put on one zero, their energies agreed within 0.13 meV per atom in nine of ten, but about one magnetic run in fifty ended in another state."}}, "run_times": {"relaxation_and_ground_state": ["The learned potential PET-MAD, first guess at the structure, which DFT may not use (8 atoms): 13 s on 4 vCPUs (AMD EPYC).", "r²SCAN+rVV10 single point, 2 runs (8 atoms): 21 s (140 k-points, light settings) and 25 s (36 k-points, spin-polarised) on 4 vCPUs (Intel Xeon).", "r²SCAN+rVV10 single point, 2 runs (8 atoms): 10 s (140 k-points, spin-polarised, light settings) and 20 s (384 k-points) on 16 vCPUs (Intel Xeon).", "r²SCAN+rVV10 relaxation (8 atoms, 168 k-points, 5 steps): 9 s on 16 vCPUs (Intel Xeon).", "r²SCAN+rVV10 single point with band energies (8 atoms, 200 k-points, bands at 272 k-points): 18 s on 16 vCPUs (Intel Xeon).", "Together these used 19 vCPU-minutes."]}}